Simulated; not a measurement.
{"material": "P6₄22 TaSi₂(10-10) on Pmmn Ag₃Sn(100)", "family": "joints between two conductors", "design": {"substrate": "Ag3Sn", "film": "TaSi2", "fit": 1}, "method": "One abrupt interface between two stoichiometric slabs in vacuum, at 0 K, with the film strained to the substrate. Indices are on the axes of each space group's standard setting. Each crystal was relaxed beforehand in r²SCAN+rVV10 in VASP. The learned potential PET-MAD ranked its faces and endings, and with D3 chose the arrangement, and but for magnetic metals and some other magnets set the film's thinning and inner displacements and each slab's far face, which DFT holds as they are. r²SCAN+rVV10 in our DFT code (PAW, 480 eV, dipole correction) relaxed up to 6 Å on each side of the interface, and the same atoms of each slab alone, for up to three pairs of endings. The values are those of the pair with the highest work of separation less the cost of its two cuts, which is the potential's less what the bare slabs gain in DFT.", "check_against_measurements": {"summary": "The works were compared with published values for 30 pairs. The 6 pairs of solid elements, whose values rest on estimated surface energies, were 0.27 J/m² off (root mean square), but the 24 of a metal on a carbide, nitride or boride, mostly measured as liquid drops and then raised by 28% (the median by which the solid metals' calculated surface energies exceed their liquids' measured surface tensions), were 1.3 J/m² too high on average, and their differences hardly beat predicting none (1.15 against 1.26 J/m²). The work functions of 41 faces, nearly all of elements, were 0.31 eV off, and 0.11 eV too low on average. Works between other compounds, and the distance, are unchecked. About a fifth of the library was added after this comparison: most of its magnets, ordered alloys and semimetals, every crystal of over 24 atoms, and those with Pr, Nd or a noble gas.", "properties": {"work of separation": {"bar": "missed, with an error in a change of 1.18 J/m², against a bar of 0.45 and 1.44 for predicting no change", "least_change_taken_as_resolved": "1.45 J/m²"}, "contact potential": {"bar": "missed, with an error in a change of 0.41 eV, against a bar of 0.30 and 0.82 for predicting no change", "least_change_taken_as_resolved": "0.45 eV"}}}, "warnings": ["Nothing tests how far the two crystals would react in time, or whether this interface could be grown. Other faces, endings or oxygen contents can give very different values."], "caution": "Some of these results are doubtful; see the notes after them.", "substrate": {"formula": "Ag3Sn", "space_group": "Pmmn", "lattice_lengths_A": [4.764, 6.022, 5.165], "face": "(100)", "cells_in_the_ending": 1, "outer_planes_before_relaxing": "Ag₃Sn, Ag₃Sn at 2.4 Å", "on_the_relaxed_bare_face": "each element's outermost atom lies at a depth of 0.0 Å for Sn and 0.1 Å for Ag", "bare_work_function_eV": 4.52}, "film": {"formula": "TaSi2", "space_group": "P6_422", "lattice_lengths_A": [4.767, 4.767, 6.553], "face": "(10-10)", "cells_in_the_ending": 1, "outer_planes_before_relaxing": "Ta, Si₂ at 0.7 Å, Si at 1.3 Å, Ta₂ at 2.1 Å", "on_the_relaxed_bare_face": "each element's outermost atom lies at a depth of 0.0 Å for Ta and 0.3 Å for Si", "note": "The lattice lengths are the unstrained crystal's, and the bare levels the strained film's.", "bare_work_function_eV": 3.91}, "fit": "4 cells of TaSi₂(10-10) on 4 of Ag₃Sn(100), with [1-21-3] along [01-1], in 124.4 Å² and 188 atoms; the film is strained by +2.6% and −3.0% in the plane and +0.2% along its normal", "values": {"work_of_separation_J_per_m2": 2.12, "shortest_distance_across_A": 2.6, "contact_potential_eV": -0.61}, "standard_errors": {}, "definitions": {"work_of_separation_J_per_m2": "The energy to part the interface into two relaxed slabs, with the film still strained.", "shortest_distance_across_A": "The shortest distance between an atom of the substrate and one of the film.", "contact_potential_eV": "The film's work function less the substrate's, on the bare faces that join."}, "search": ["the learned potential PET-MAD, with D3's dispersion, relaxed 32 placings of 2 pairs of endings, and has a work of separation of 2.30 J/m² for this one", "Ag₃Sn ends, before relaxing and in one cell of its face, in Ag₃Sn, Ag₃Sn at 2.4 Å", "TaSi₂ ends, before relaxing and in one cell of its face, in Ta, Si₂ at 0.7 Å, Si at 1.3 Å, Ta₂ at 2.1 Å", "TaSi₂ is chiral, and the search may have laid it in either hand"], "other_endings": ["in the same DFT with TaSi₂ ending in Si₂, Si at 0.7 Å, Ta₂ at 1.4 Å, Si at 2.2 Å, which ranks 0.46 J/m² behind: contact potential +0.01 eV and work of separation 1.74 J/m², with a bare work function of 4.53 eV for TaSi₂ and Si–Ag nearest across (its joined cell's furthest atom, of Ag, moved 0.87 Å)"], "bonding": "shortest distance across 2.60 Å (Si–Ag, the film's atom first); contacts within 1.17 times their covalent radii and 0.7 Å of both atoms' shortest: Si–Ag 8.8 per nm² at 2.60–2.94 Å, Ta–Ag 12.1 per nm² at 2.70–3.34 Å, Si–Sn 2.4 per nm² at 2.75–2.82 Å, Ta–Sn 4.0 per nm² at 2.92–3.12 Å", "structure": {"cell_A": [[5.165, 6.022, 0.0], [-10.33, 12.043, 0.0], [0.0, 0.0, 38.4]], "symbols": "Ag Ag Ag Sn Ag Ag Ag Sn Ag Ag Ag Sn Ag Ag Ag Sn Ag Ag Ag Sn Ag Ag Ag Sn Ag Ag Ag Sn Ag Ag Ag Sn Ag Ag Ag Sn Ag Ag Ag Sn Ag Ag Ag Sn Ag Ag Ag Sn Ag Ag Ag Sn Ag Ag Ag Sn Ag Ag Ag Sn Ag Ag Ag Sn Ag Ag Ag Sn Ag Ag Ag Sn Ag Ag Ag Sn Ag Ag Ag Sn Si Si Si Ta Ta Si Si Si Ta Si Si Si Ta Ta Si Si Si Ta Si Si Si Ta Ta Si Si Si Ta Si Si Si Ta Ta Si Si Si Ta Si Si Si Ta Ta Si Si Si Ta Si Si Si Ta Ta Si Si Si Ta Si Si Si Ta Ta Si Si Si Ta Si Si Si Ta Ta Si Si Si Ta Si Si Si Ta Ta Si Si Si Ta Si Si Si Ta Ta Si Si Si Ta Si Si Si Ta Ta Si Si Si Ta Si Si Si Ta Ta Si Si Si Ta", "substrate_atoms": 80, "positions_from_the_learned_potential_A": [[-4.26, 9.03, 7.92], [-1.72, 10.56, 7.94], [-1.72, 7.51, 7.94], [-4.27, 6.02, 7.68], [-0.85, 6.02, 10.29], [-3.46, 10.58, 10.28], [-3.45, 7.48, 10.28], [-0.89, 9.03, 10.3], [-4.27, 9.03, 12.69], [-1.74, 10.54, 12.69], [-1.74, 7.53, 12.69], [-4.3, 6.02, 12.69], [-0.82, 5.93, 15.14], [-3.47, 10.66, 15.0], [-3.45, 7.35, 15.04], [-1.1, 9.0, 14.96], [-4.2, 9.03, 17.11], [-1.76, 10.41, 17.57], [-1.9, 7.45, 17.56], [-4.41, 5.9, 17.58], [-4.26, 15.05, 7.92], [-6.88, 10.56, 7.94], [-1.72, 13.53, 7.94], [-4.27, 12.05, 7.68], [-0.85, 12.04, 10.29], [-8.62, 10.58, 10.28], [-3.45, 13.51, 10.28], [-6.06, 9.03, 10.3], [-4.27, 15.05, 12.69], [-6.91, 10.54, 12.69], [-1.74, 13.55, 12.69], [-4.3, 12.04, 12.69], [-0.89, 12.01, 15.1], [-8.63, 10.55, 15.22], [-3.52, 13.6, 15.19], [-6.14, 9.02, 15.04], [-4.27, 14.77, 18.31], [-6.71, 10.07, 17.83], [-1.82, 13.34, 17.52], [-4.33, 11.91, 17.44], [0.9, 3.01, 7.92], [3.45, 4.54, 7.94], [-6.88, 13.53, 7.94], [-9.43, 12.05, 7.68], [-6.02, 12.04, 10.29], [1.71, 4.56, 10.28], [-8.62, 13.51, 10.28], [-6.06, 15.06, 10.3], [0.89, 3.01, 12.69], [3.42, 4.52, 12.69], [-6.91, 13.55, 12.69], [-9.46, 12.04, 12.69], [-6.14, 12.08, 15.15], [1.91, 4.51, 15.63], [-8.57, 13.67, 15.06], [-5.96, 15.13, 15.05], [0.54, 3.04, 18.28], [-5.7, 17.11, 17.48], [-7.11, 14.74, 17.55], [-8.39, 12.26, 17.5], [0.9, 9.03, 7.92], [-1.72, 4.54, 7.94], [3.45, 7.51, 7.94], [0.9, 6.02, 7.68], [4.31, 6.02, 10.29], [-3.46, 4.56, 10.28], [1.71, 7.48, 10.28], [-0.89, 3.01, 10.3], [0.89, 9.03, 12.69], [-1.74, 4.52, 12.69], [3.42, 7.53, 12.69], [0.87, 6.02, 12.69], [4.32, 6.14, 15.0], [-3.38, 4.49, 15.02], [1.78, 7.42, 14.99], [-0.79, 3.0, 15.26], [0.64, 8.96, 17.01], [-1.89, 4.49, 17.59], [3.23, 7.62, 17.68], [0.72, 6.2, 17.55], [-2.78, 7.23, 30.72], [0.34, 5.84, 30.72], [1.36, 9.54, 30.34], [-1.97, 5.11, 29.59], [-0.48, 7.95, 29.59], [2.0, 7.28, 28.98], [0.13, 5.69, 28.16], [-2.59, 7.37, 28.16], [2.65, 5.03, 27.56], [-2.02, 5.21, 26.89], [-0.43, 7.86, 26.89], [2.0, 7.29, 26.29], [-2.62, 7.43, 25.51], [0.17, 5.64, 25.51], [2.65, 5.02, 24.8], [-0.48, 7.95, 24.12], [-1.97, 5.12, 24.11], [2.0, 7.28, 23.5], [-2.64, 7.47, 22.82], [0.19, 5.57, 22.83], [1.35, 9.56, 22.27], [-1.99, 5.17, 21.44], [-0.46, 7.91, 21.47], [2.0, 7.28, 20.69], [0.19, 5.64, 20.17], [-2.59, 7.49, 20.08], [2.57, 5.04, 19.5], [-4.07, 11.75, 30.72], [-0.95, 10.36, 30.72], [-5.1, 8.04, 30.34], [-3.26, 9.63, 29.59], [-1.77, 12.47, 29.59], [-4.45, 5.78, 28.98], [-1.16, 10.21, 28.16], [-3.88, 11.89, 28.16], [1.36, 9.54, 27.56], [-3.31, 9.73, 26.89], [-1.73, 12.37, 26.89], [-4.45, 5.78, 26.29], [-3.91, 11.95, 25.51], [-1.12, 10.16, 25.51], [1.36, 9.54, 24.82], [-1.77, 12.46, 24.11], [-3.26, 9.64, 24.12], [-4.45, 5.79, 23.52], [-3.93, 12.01, 22.82], [-1.09, 10.12, 22.83], [-5.09, 8.04, 22.26], [-3.28, 9.68, 21.46], [-1.74, 12.41, 21.45], [-4.45, 5.78, 20.63], [-1.12, 10.11, 20.08], [-3.92, 11.95, 20.15], [1.28, 9.52, 19.58], [-5.36, 16.26, 30.72], [-7.41, 8.85, 30.72], [-6.39, 12.55, 30.34], [-4.55, 14.15, 29.59], [-8.23, 10.97, 29.59], [-5.74, 10.29, 28.98], [-2.45, 14.73, 28.16], [-5.17, 16.4, 28.16], [-5.1, 8.04, 27.56], [-4.6, 14.24, 26.89], [-8.18, 10.87, 26.89], [-5.74, 10.3, 26.29], [-5.2, 16.46, 25.51], [-2.42, 14.67, 25.51], [-5.1, 8.05, 24.82], [-8.23, 10.95, 24.1], [-4.55, 14.17, 24.1], [-5.74, 10.3, 23.5], [-5.24, 16.51, 22.8], [-2.37, 14.62, 22.82], [-6.39, 12.56, 22.22], [-4.54, 14.23, 21.39], [-8.22, 10.87, 21.43], [-5.74, 10.32, 20.63], [-2.28, 14.59, 20.03], [-5.31, 16.56, 20.02], [-4.99, 8.06, 19.57], [-1.49, 2.71, 30.72], [-8.7, 13.37, 30.72], [2.65, 5.03, 30.34], [4.49, 6.62, 29.59], [0.81, 3.44, 29.59], [-7.04, 14.81, 28.98], [-8.91, 13.22, 28.16], [-1.29, 2.86, 28.16], [-6.39, 12.55, 27.56], [4.44, 6.72, 26.89], [0.86, 3.34, 26.89], [-7.03, 14.81, 26.29], [-1.33, 2.91, 25.51], [-8.87, 13.17, 25.51], [-6.39, 12.56, 24.8], [0.81, 3.42, 24.1], [4.48, 6.63, 24.1], [-7.04, 14.81, 23.48], [-1.36, 2.97, 22.81], [-8.84, 13.1, 22.81], [2.64, 5.02, 22.23], [4.46, 6.7, 21.43], [0.81, 3.36, 21.38], [-7.03, 14.83, 20.57], [-8.76, 13.1, 20.13], [-1.43, 2.96, 20.02], [-6.31, 12.59, 19.49]], "relaxed_positions_A": [[-4.26, 9.03, 7.92], [-1.72, 10.56, 7.94], [-1.72, 7.51, 7.94], [-4.27, 6.02, 7.68], [-0.85, 6.02, 10.29], [-3.46, 10.58, 10.28], [-3.45, 7.48, 10.28], [-0.89, 9.03, 10.3], [-4.27, 9.03, 12.69], [-1.74, 10.54, 12.69], [-1.74, 7.53, 12.69], [-4.3, 6.02, 12.69], [-0.84, 5.94, 15.15], [-3.45, 10.68, 15.03], [-3.43, 7.33, 15.07], [-1.1, 9.01, 14.96], [-4.17, 9.04, 17.15], [-1.76, 10.46, 17.62], [-1.88, 7.44, 17.6], [-4.4, 5.89, 17.65], [-4.26, 15.05, 7.92], [-6.88, 10.56, 7.94], [-1.72, 13.53, 7.94], [-4.27, 12.05, 7.68], [-0.85, 12.04, 10.29], [-8.62, 10.58, 10.28], [-3.45, 13.51, 10.28], [-6.06, 9.03, 10.3], [-4.27, 15.05, 12.69], [-6.91, 10.54, 12.69], [-1.74, 13.55, 12.69], [-4.3, 12.04, 12.69], [-0.87, 12.01, 15.13], [-8.58, 10.58, 15.25], [-3.49, 13.61, 15.16], [-6.11, 9.03, 15.04], [-4.28, 14.79, 18.31], [-6.7, 10.14, 17.79], [-1.81, 13.41, 17.49], [-4.33, 11.95, 17.48], [0.9, 3.01, 7.92], [3.45, 4.54, 7.94], [-6.88, 13.53, 7.94], [-9.43, 12.05, 7.68], [-6.02, 12.04, 10.29], [1.71, 4.56, 10.28], [-8.62, 13.51, 10.28], [-6.06, 15.06, 10.3], [0.89, 3.01, 12.69], [3.42, 4.52, 12.69], [-6.91, 13.55, 12.69], [-9.46, 12.04, 12.69], [-6.08, 12.08, 15.13], [1.93, 4.54, 15.54], [-8.52, 13.7, 15.06], [-5.93, 15.17, 15.05], [0.51, 2.97, 18.24], [-5.69, 17.15, 17.52], [-7.12, 14.81, 17.6], [-8.41, 12.33, 17.5], [0.9, 9.03, 7.92], [-1.72, 4.54, 7.94], [3.45, 7.51, 7.94], [0.9, 6.02, 7.68], [4.31, 6.02, 10.29], [-3.46, 4.56, 10.28], [1.71, 7.48, 10.28], [-0.89, 3.01, 10.3], [0.89, 9.03, 12.69], [-1.74, 4.52, 12.69], [3.42, 7.53, 12.69], [0.87, 6.02, 12.69], [4.34, 6.14, 15.02], [-3.4, 4.46, 15.04], [1.79, 7.44, 15.01], [-0.78, 3.01, 15.19], [0.61, 8.92, 17.07], [-1.91, 4.45, 17.54], [3.19, 7.59, 17.65], [0.71, 6.11, 17.56], [-2.77, 7.23, 30.82], [0.35, 5.84, 30.82], [1.36, 9.54, 30.44], [-1.96, 5.11, 29.69], [-0.47, 7.95, 29.69], [2.01, 7.28, 29.08], [0.14, 5.69, 28.26], [-2.58, 7.37, 28.26], [2.65, 5.03, 27.66], [-2.01, 5.21, 26.99], [-0.43, 7.86, 26.99], [2.01, 7.29, 26.39], [-2.61, 7.43, 25.61], [0.17, 5.64, 25.61], [2.65, 5.03, 24.9], [-0.48, 7.94, 24.19], [-1.96, 5.13, 24.19], [2.01, 7.29, 23.58], [-2.65, 7.49, 22.89], [0.21, 5.57, 22.9], [1.36, 9.56, 22.33], [-1.98, 5.19, 21.51], [-0.45, 7.88, 21.52], [2.02, 7.3, 20.74], [0.23, 5.6, 20.21], [-2.6, 7.57, 20.11], [2.6, 5.05, 19.56], [-4.07, 11.75, 30.82], [-0.95, 10.36, 30.82], [-5.09, 8.04, 30.44], [-3.26, 9.63, 29.69], [-1.76, 12.47, 29.69], [-4.45, 5.78, 29.08], [-1.15, 10.21, 28.26], [-3.87, 11.89, 28.26], [1.36, 9.54, 27.66], [-3.3, 9.73, 26.99], [-1.72, 12.37, 26.99], [-4.45, 5.78, 26.39], [-3.9, 11.95, 25.61], [-1.12, 10.15, 25.61], [1.36, 9.54, 24.91], [-1.77, 12.45, 24.19], [-3.25, 9.65, 24.19], [-4.45, 5.78, 23.59], [-3.94, 12.02, 22.9], [-1.08, 10.1, 22.89], [-5.09, 8.03, 22.32], [-3.28, 9.71, 21.53], [-1.74, 12.39, 21.51], [-4.44, 5.78, 20.7], [-1.12, 10.04, 20.1], [-3.96, 12.0, 20.21], [1.3, 9.54, 19.61], [-5.36, 16.26, 30.82], [-7.4, 8.85, 30.82], [-6.38, 12.55, 30.44], [-4.55, 14.15, 29.69], [-8.22, 10.96, 29.69], [-5.74, 10.29, 29.08], [-2.44, 14.73, 28.26], [-5.16, 16.4, 28.26], [-5.09, 8.04, 27.66], [-4.59, 14.24, 26.99], [-8.18, 10.87, 26.99], [-5.74, 10.3, 26.39], [-5.2, 16.46, 25.61], [-2.41, 14.67, 25.61], [-5.09, 8.04, 24.91], [-8.23, 10.94, 24.18], [-4.55, 14.17, 24.18], [-5.74, 10.3, 23.57], [-5.23, 16.52, 22.87], [-2.37, 14.61, 22.88], [-6.38, 12.57, 22.29], [-4.54, 14.24, 21.46], [-8.2, 10.88, 21.5], [-5.75, 10.29, 20.69], [-2.31, 14.52, 20.01], [-5.28, 16.58, 20.06], [-5.01, 8.04, 19.6], [-1.48, 2.71, 30.82], [-8.69, 13.37, 30.82], [2.66, 5.03, 30.44], [4.49, 6.62, 29.69], [0.82, 3.44, 29.69], [-7.03, 14.81, 29.08], [-8.9, 13.22, 28.26], [-1.29, 2.86, 28.26], [-6.39, 12.55, 27.66], [4.45, 6.72, 26.99], [0.86, 3.34, 26.99], [-7.03, 14.81, 26.39], [-1.32, 2.91, 25.61], [-8.87, 13.17, 25.61], [-6.38, 12.56, 24.9], [0.82, 3.41, 24.18], [4.5, 6.64, 24.18], [-7.03, 14.81, 23.57], [-1.35, 2.98, 22.88], [-8.83, 13.1, 22.88], [2.65, 5.02, 22.3], [4.47, 6.69, 21.5], [0.82, 3.36, 21.45], [-7.02, 14.83, 20.63], [-8.77, 13.09, 20.19], [-1.4, 3.03, 20.0], [-6.34, 12.56, 19.56]], "largest_force_eV_per_A": 0.077}, "notes_on_the_results": {"warnings": ["The joined cell has rearranged, moving an atom of Ag in Ag₃Sn by 1.4 Å, and another search could end elsewhere."]}, "run_times": ["structure search with the learned potential PET-MAD and D3 (188 atoms): 369 s on 16 vCPUs (AMD EPYC).", "r²SCAN+rVV10 relaxation of a slab in our DFT code, 5 runs (80 to 188 atoms): 125 to 648 s each on 16 vCPUs (AMD EPYC).", "r²SCAN+rVV10 single point of a slab in our DFT code, 5 runs (80 to 188 atoms): 61 to 591 s each on 16 vCPUs (AMD EPYC, Intel Xeon)."]}